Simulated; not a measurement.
{"material": "amorphous Si₅₈N₃₀H₁₂ at 2.165 g/cm³", "family": "covalent amorphous films", "design": {"base": "Si", "second": "H", "second_percent": 12, "third": "N", "third_percent": 30, "fourth": null, "fourth_percent": 0, "packing": 84}, "nominal_atomic_percent": {"H": 12.0, "N": 30.0, "Si": 58.0}, "method": "One cell of this glass, which learned potentials quenched from the melt and DFT then relaxed. One cell's values scatter about the glass's. Springs hindered gas molecules from forming while it was hot, and where there is Si they also hinder any O from bonding to C or H. The density is an input. So fast a quench leaves far more dangling bonds than a real film has, and the composition may really crystallise or unmix. VASP then calculated the cells in r²SCAN+rVV10 at one k-point, without spin. A cell counts as relaxed if no force is over 0.15 eV/Å. A learned potential proposes how the ions follow a strain or a field, and directions in which it slides are pinned. That can leave one cell's modulus a fifth too high. The moduli are Voigt's averages, an upper bound. Neighbours are counted within 0.4 Å of the sum of their covalent radii but not across four-membered rings, and their means are over the atoms other than hydrogen. The mean bond length averages each kind of bond's median, and leaves out bonds to hydrogen. The formation energy is from the elements' crystals and molecules, whose runs had their own cutoff and k-meshes, with no correction. The electrons' responses are plain r²SCAN's. The spectrum is of independent electrons on a finer mesh, with the empty bands raised by HSE06's shift. The index is at 633 nm, from ε∞ in a finite field, with that spectrum's dispersion. A defect's absorption can pull a cell's index below √ε∞.", "check_against_measurements": {"summary": "Against measurements on deposited films, at their measured densities, this method's mean error, and its root-mean-square error in a change, were: Young's modulus 15% high and 31% (9 cases, and 4 with no value); index 31% high and 76% (10 cases, and 7 with no value); dielectric constant κ 4% low and 23% (13 cases, and 1 with no value). Over amorphous materials of all sorts, they were 1% high and 2% for 50 bond lengths, and 1% high and 13% for 53 coordination numbers. The index did no better than predicting no change. No formation energy or thermal conductivity was compared.", "properties": {"Young's modulus": {"bar": "missed, with an error in a change of 31%, against a bar of 22% and 143% for predicting no change", "least_change_taken_as_resolved": "37%"}, "dielectric constant κ": {"bar": "missed, with an error in a change of 23%, against a bar of 15% and 40% for predicting no change", "least_change_taken_as_resolved": "27%"}, "mean bond length": {"bar": "missed, with an error in a change of 2.7% among films, against a bar of 2% and 22% for predicting no change", "least_change_taken_as_resolved": "4%"}, "mean coordination number": {"bar": "missed, with an error in a change of 13% (15% among films), against a bar of 10% and 69% for predicting no change", "least_change_taken_as_resolved": "17%"}}, "failed": {"refractive index": "an error in a change of 76%, against a bar of 3.5% and 18% for predicting no change"}}, "atoms_in_the_cell": {"H": 13, "N": 33, "Si": 63}, "density_g_per_cm3": 2.165, "youngs_modulus_gpa": 89.974, "mean_coordination": 3.615, "mean_bond_length_angstrom": 2.02, "formation_energy_ev_per_atom": -0.391, "pressure_gpa": -0.802, "bulk_modulus_gpa": 66.168, "shear_modulus_gpa": 35.329, "hse06_gap_between_levels_at_gamma_ev": 0.587, "failures": ["It gave no response to a field. Its ε∞ was very uneven or far too large, as a level in the gap can make it, and is left out."], "structure_from_the_learned_potential": {"cubic_cell_side_angstrom": 11.985, "positions_angstrom": {"H": [[8.038, 10.041, 10.674], [10.013, 0.18, 10.41], [2.052, 8.796, 2.972], [4.179, 9.689, 1.733], [6.391, 2.356, 0.406], [8.489, 7.372, 11.58], [10.128, 9.872, 10.893], [3.918, 2.744, 0.582], [3.873, 10.437, 11.412], [2.778, 7.968, 11.082], [4.551, 7.538, 10.307], [6.049, 5.452, 0.582], [5.487, 4.976, 2.037]], "N": [[1.301, 6.311, 0.905], [0.642, 10.189, 10.315], [4.172, 10.755, 7.21], [0.69, 1.924, 8.652], [3.41, 3.369, 4.986], [1.409, 3.457, 0.496], [11.409, 7.707, 11.412], [6.221, 5.472, 11.569], [8.861, 6.465, 11.339], [7.589, 4.882, 9.355], [4.545, 1.519, 8.175], [11.835, 4.794, 2.604], [1.239, 0.777, 11.378], [10.041, 0.531, 2.839], [3.268, 7.982, 11.981], [3.443, 5.114, 11.537], [2.442, 11.889, 9.055], [0.746, 1.231, 2.094], [4.576, 6.762, 9.648], [7.19, 1.973, 9.911], [8.504, 3.701, 11.556], [8.583, 1.027, 0.464], [2.869, 2.554, 10.211], [11.009, 4.925, 0.022], [6.655, 3.117, 7.426], [1.758, 10.325, 0.92], [11.232, 11.46, 0.601], [9.429, 3.24, 2.011], [2.452, 1.089, 6.508], [0.042, 10.568, 3.181], [10.959, 2.164, 11.976], [2.769, 3.634, 7.686], [5.064, 3.967, 9.508]], "Si": [[10.377, 6.339, 8.519], [7.452, 0.612, 8.779], [6.007, 1.522, 7.196], [10.533, 6.272, 10.979], [11.796, 3.341, 5.964], [9.918, 1.967, 5.875], [7.462, 1.295, 4.032], [1.672, 2.053, 3.294], [3.453, 0.265, 7.712], [1.547, 2.445, 7.23], [2.136, 8.342, 5.978], [11.096, 10.124, 4.642], [9.595, 0.556, 7.792], [3.981, 8.889, 4.666], [7.606, 2.204, 11.571], [1.588, 10.39, 8.85], [3.404, 9.223, 7.772], [5.251, 10.482, 5.814], [11.526, 11.935, 2.256], [3.198, 1.613, 5.033], [9.567, 0.103, 4.482], [3.849, 2.965, 8.872], [0.022, 7.553, 1.08], [7.727, 7.756, 4.233], [7.021, 4.537, 6.464], [4.338, 5.758, 2.577], [8.854, 1.584, 2.137], [0.476, 4.827, 0.98], [10.154, 0.625, 11.794], [2.961, 3.454, 11.697], [0.82, 4.311, 3.938], [10.69, 6.162, 2.72], [9.992, 3.554, 0.374], [7.802, 5.176, 11.026], [8.721, 4.6, 2.868], [9.528, 6.268, 4.962], [4.848, 5.334, 10.537], [6.679, 3.456, 9.094], [1.38, 6.104, 5.625], [11.245, 9.101, 10.331], [0.406, 9.774, 6.717], [7.038, 8.203, 8.088], [8.247, 3.417, 4.84], [5.047, 5.866, 6.313], [4.895, 7.418, 8.09], [0.956, 9.436, 2.201], [1.768, 1.285, 9.858], [3.321, 9.635, 0.537], [3.091, 3.898, 3.331], [8.098, 5.968, 8.094], [5.437, 0.699, 5.023], [11.262, 5.544, 6.548], [3.149, 4.55, 6.269], [7.548, 10.237, 9.279], [11.002, 2.346, 8.39], [2.999, 6.402, 0.666], [0.6, 1.939, 0.501], [0.767, 11.151, 11.752], [10.815, 8.612, 8.079], [11.355, 7.675, 4.586], [7.397, 9.297, 6.06], [9.111, 10.181, 7.509], [5.36, 7.042, 4.317]]}}, "structure_relaxed_by_dft": {"cubic_cell_side_angstrom": 11.985, "positions_angstrom": {"H": [[8.121, 10.108, 10.661], [9.981, 0.168, 10.396], [2.025, 8.723, 2.932], [4.288, 9.738, 1.512], [6.339, 2.326, 0.346], [8.57, 7.331, 11.684], [10.107, 9.826, 10.877], [3.904, 2.688, 0.608], [3.714, 10.408, 11.201], [2.535, 7.935, 11.137], [4.238, 7.44, 10.322], [6.044, 5.477, 0.603], [5.494, 5.066, 2.058]], "N": [[1.276, 6.31, 0.928], [0.621, 10.193, 10.311], [4.154, 10.721, 7.258], [0.681, 1.97, 8.662], [3.482, 3.375, 5.002], [1.399, 3.448, 0.511], [11.413, 7.682, 11.408], [6.222, 5.486, 11.588], [8.886, 6.461, 11.276], [7.595, 4.887, 9.36], [4.561, 1.492, 8.229], [11.853, 4.779, 2.638], [1.218, 0.78, 11.377], [10.036, 0.525, 2.843], [3.172, 7.969, 11.942], [3.449, 5.088, 11.594], [2.407, 11.902, 9.052], [0.729, 1.249, 2.099], [4.471, 6.7, 9.657], [7.248, 1.962, 9.868], [8.475, 3.692, 11.566], [8.566, 1.025, 0.464], [2.86, 2.554, 10.229], [11.004, 4.905, 0.023], [6.623, 3.151, 7.416], [1.757, 10.324, 0.905], [11.222, 11.466, 0.602], [9.41, 3.218, 2.014], [2.482, 1.101, 6.526], [0.057, 10.569, 3.168], [10.936, 2.154, 11.975], [2.819, 3.619, 7.702], [5.089, 3.935, 9.565]], "Si": [[10.421, 6.279, 8.481], [7.488, 0.61, 8.718], [5.988, 1.543, 7.202], [10.561, 6.236, 10.936], [11.894, 3.344, 5.891], [9.989, 2.009, 5.919], [7.461, 1.327, 4.074], [1.759, 2.028, 3.24], [3.462, 0.248, 7.733], [1.571, 2.456, 7.245], [2.205, 8.36, 5.854], [11.143, 10.183, 4.67], [9.663, 0.501, 7.781], [3.929, 9.126, 4.423], [7.587, 2.183, 11.547], [1.567, 10.4, 8.844], [3.36, 9.18, 7.764], [5.231, 10.43, 5.849], [11.52, 11.938, 2.255], [3.238, 1.617, 5.049], [9.567, 0.13, 4.504], [3.872, 2.95, 8.908], [11.985, 7.553, 1.092], [7.633, 7.811, 4.151], [7.025, 4.592, 6.479], [4.317, 5.815, 2.616], [8.827, 1.557, 2.145], [0.461, 4.817, 0.994], [10.129, 0.612, 11.789], [2.965, 3.43, 11.725], [0.879, 4.33, 3.96], [10.765, 6.191, 2.804], [9.968, 3.546, 0.373], [7.795, 5.185, 11.033], [8.824, 4.582, 2.93], [9.496, 6.39, 4.977], [4.841, 5.315, 10.567], [6.693, 3.458, 9.09], [1.511, 6.074, 5.672], [11.247, 9.076, 10.329], [0.438, 9.737, 6.715], [7.009, 8.205, 8.145], [8.29, 3.424, 4.918], [5.08, 5.926, 6.326], [4.876, 7.42, 8.152], [0.959, 9.431, 2.181], [1.748, 1.298, 9.86], [3.305, 9.645, 0.419], [3.192, 3.842, 3.328], [8.115, 5.999, 8.12], [5.446, 0.662, 5.071], [11.348, 5.531, 6.491], [3.24, 4.542, 6.305], [7.623, 10.246, 9.261], [10.954, 2.338, 8.507], [2.982, 6.4, 0.694], [0.577, 1.94, 0.498], [0.754, 11.153, 11.751], [10.839, 8.565, 8.07], [11.301, 7.758, 4.63], [7.381, 9.267, 6.083], [9.171, 10.153, 7.48], [5.235, 7.175, 4.357]]}}, "run_times": ["melt and quenches on learned NEPs in LAMMPS, and an anneal on PET-MAD-S 1.6, 6 runs (109 to 110 atoms): 4,088 to 4,382 s each on 4 vCPUs (Intel Xeon).", "r²SCAN+rVV10 relaxation in VASP, 6 runs (109 to 110 atoms): 473 to 1,290 s each on 16 vCPUs (AMD EPYC, Intel Xeon).", "r²SCAN response to a field in VASP, 4 runs (109 to 110 atoms): 1,432 to 3,377 s each on 16 vCPUs (AMD EPYC).", "r²SCAN response to a field in VASP (again, by damped steps, as the Born charges had missed their sum rule), 4 runs (109 to 110 atoms): 2,827 to 15,875 s each on 16 vCPUs (AMD EPYC).", "r²SCAN+rVV10 force constants in VASP, 4 runs (109 to 110 atoms): 591 to 1,082 s each on 16 vCPUs (AMD EPYC, Intel Xeon).", "r²SCAN+rVV10 elastic constants in VASP, 6 runs (109 to 110 atoms): 1,079 to 1,986 s each on 16 vCPUs (AMD EPYC, Intel Xeon).", "HSE06 levels in VASP, 4 runs (109 to 110 atoms): 132 to 166 s each on 16 vCPUs (AMD EPYC).", "r²SCAN optical spectrum in VASP, 4 runs (109 to 110 atoms): 467 to 830 s each on 16 vCPUs (AMD EPYC)."]}